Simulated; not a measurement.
{"formula": "NbSe3", "space_group": "P2_1/m", "property": "electric field gradients and quadrupole couplings", "method": {"name": "r²SCAN+rVV10", "program": "dft", "known_error": "In our tests on 74 crystals, 83 quadrupole couplings of various elements lay typically 10% from the measured ones, and within 25% four times in five, though small ones can be far off."}, "notes": ["The gradients are for atoms at rest. Vzz is the tensor's principal value of largest size. A coupling is the size of eQVzz/h, for the isotope's tabulated quadrupole moment Q (Stone, IAEA, INDC(NDS)-0833, 2021). A site's number counts its element's sites in the structure's order.", "The remaining notes are on the crystal's structure and ground state.", "A crystal with this formula and space group has been made, but this one began from another, predicted structure, and needn't have the same arrangement of atoms."], "caution": "Some of these results are doubtful; see the notes after them.", "values": {"sites": {"Nb": {"Vzz_1e21_V_per_m2": 5.98, "asymmetry": 0.21, "Vzz_axis": "along a", "isotope": "93Nb", "quadrupole_coupling_size_MHz": 46.3, "highest_NQR_line_MHz": 7.69}, "Se1": {"Vzz_1e21_V_per_m2": 26.3, "asymmetry": 0.22}, "Se2": {"Vzz_1e21_V_per_m2": 26.3, "asymmetry": 0.22}, "Se3": {"Vzz_1e21_V_per_m2": 6.15, "asymmetry": 0.5}}}, "structure": {"cell": {"a": 5.295, "b": 3.477, "c": 9.373, "beta": 97.99}, "sites": [["Nb", "2e", 0.2095, 0.25, 0.3335], ["Se", "2e", 0.0734, 0.25, 0.8299], ["Se", "2e", 0.5891, 0.25, 0.8311], ["Se", "2e", 0.738, 0.25, 0.4514]], "relaxed_in": "r²SCAN+rVV10", "starting_structure": "a calculated one from the Alexandria database"}, "ground_state": {"method": "r²SCAN+rVV10", "program": "dft", "energy_above_hull_meV_per_atom": 29, "magnetic_order": "none"}, "notes_on_the_results": {"notes": ["By Löwdin's projections, Nb's d orbitals hold 4.02 electrons, and dxy + dx²−y² − (dxz + dyz)/2 − dz² is +0.12, with z along the axis of Vzz. These counts move charge from anions to cations, so they compare only between sites with like neighbours, and to about 0.03 electron. A positive imbalance makes Vzz more positive, but uneven p orbitals, which aren't counted, often outweigh it.", "At Se1, Se2 and Se3, a coarser mesh of k-points may change the gradient by up to a quarter, or by 0.04 × 10²¹ V/m² where it is small.", "The remaining notes are on the crystal's structure and ground state.", "The crystal lies 29 meV per atom above another structure of this formula, a measured one (COD 1009037) in space group P2_1/m too but with its atoms arranged differently."]}, "run_times": {"this_property": ["r²SCAN+rVV10 single point with electric field gradients, 2 runs (8 atoms): 16 s (1,080 k-points) and 30 s (2,352 k-points) on 16 vCPUs (AMD EPYC).", "r²SCAN+rVV10 single point (8 atoms, 504 k-points): 14 s on 16 vCPUs (AMD EPYC).", "Together these used 16 vCPU-minutes."]}}